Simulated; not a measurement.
{"material": "AlN with Li on 2.08% of the cation sites and Ti on 4.17% of the cation sites, stress-free", "wanted": "its permittivity, stiffness and piezoelectric constants", "series": ["AlN with 1 Li on cation sites and 2 X on cation sites, in a cell of 48 formula units, stress-free: the element X changes", "AlN with n Li on cation sites and 2n Ti on cation sites, in a cell of 48 formula units, stress-free: the number n changes"], "method": "Plane-wave PAW DFT in our DFT code, at 0 K, in a neutral periodic cell of 48 formula units, Al45Ti2LiN48, with a smooth cutoff centred at 570 eV (510 in HSE06). Structures were searched with the learned potential PET-MAD, and relaxed on the forces of r²SCAN+rVV10. The cations are in one fixed quasi-random arrangement. The cell's a and c are relaxed, and it keeps its hexagonal shape. Values in r²SCAN, PBEsol, LDA and HSE06 are each relaxed again in that functional, on its own lattice. Gaps are between the last filled and the first empty level on four k-points that include Γ, after a search for lower electronic states. Optical permittivities and Born charges are by perturbation theory, on k-points that our DFT code refines. The ions' harmonic response, the stiffness and the Berry phases are by finite differences on the k-point (¼, ¼, ¼), and in HSE06 on those four points.", "definitions": "Permittivities are relative and at fixed strain, stiffnesses are at fixed field, and piezoelectric constants are the proper ones. All are those of one domain, with no part from moving walls, hopping defects or a change of phase. Axis 3 is c, from a cation to the anion that it bonds along c, and the tensors are averaged about it. d33f = e33/C33 and e31f = e31 − e33·C13/C33 are a clamped film's, kt² = e33²/(e33² + ε₀·ε33·C33), and the sound speed is the longitudinal one at open circuit. The effective polar frequency is that at which one vibration with all the Born charges' strength would give the ions' part of the permittivity. The shifts are means along axis 3, for a field or a strain along it, and linearity is tested only there. Coordinations are Hoppe's effective ones.", "known_errors": ["Mean errors of r²SCAN+rVV10 against measurements at room temperature, with marks that were set beforehand: undoped wurtzites' stiffness, 5% on 15 values (mark 10%); undoped wurtzites' piezoelectric constants, 17% on 6 values (mark 20%); undoped wurtzites' static permittivity, 8% on 5 values (mark 15%); AlScN's stiffness, 5% on 14 values (mark 10%) and 8% on 6 changes with doping (mark 50%); AlScN's piezoelectric constants e, 10% on 11 values (mark 20%) and 22% on 2 changes with doping (mark 50%); AlScN's piezoelectric constants d, 13% on 7 values (mark 30%); d33 in wurtzite alloys other than AlScN, 57% on 4 values (mark 30%), which misses; their gain in d33, 37% on 6 changes with doping (mark 50%); AlN alloys' coupling, 36% on 7 values (mark 30%) and 65% on 2 changes with doping (mark 50%), which misses; AlN alloys' sound speed, 6% on 5 values (mark 7%) and 20% on 3 changes with doping (mark 50%); AlN alloys' static permittivity, 19% on 8 values (mark 20%); wurtzites' optical permittivity, 12% on 11 values (mark 10%) and 37% on 5 changes with doping (mark 50%), which misses.", "For AlN and its alloys alone, the sizes were off by these amounts: static permittivity −35 to +15% (9 values); constants e −13 to +24% (14 values); constants d −22 to +28% (9 values); coupling −4 to +94% (7 values); stiffness −16 to +14% (19 values); optical permittivity −6 to −3% (3 values).", "Most alloys' measured values are films' or resonators', and laboratories differ by up to about half, so that error may not all be the method's. Strained films, GaN's piezoelectric constants and hosts other than AlN, GaN and ZnO weren't checked against measurements.", "Against denser k-meshes, in three alloys, the semilocal permittivities, stiffnesses and e33 moved by 0.2% at most, and the shears' e by under 2%.", "In 8 polar cells VASP, along our DFT code's patterns of shifts, differed on average by 12.6% in the ions' part of ε33, 1.2% in e33 and 0.3% in C33.", "In 12 nitride alloys, the standard deviation between two or three quasi-random arrangements was 0 to 8% in e33, 1 to 12% in d33f and 0 to 5% in ε33."], "phases": {"wurtzite": {"static_permittivity_33": {"r²SCAN+rVV10": 9.9, "r²SCAN": 9.92, "PBEsol": 10.65, "LDA": 10.38, "HSE06": 9.88}, "static_permittivity_11": {"r²SCAN+rVV10": 8.17, "r²SCAN": 8.19, "PBEsol": 8.71, "LDA": 8.51, "HSE06": 8.12}, "optical_permittivity_33": {"r²SCAN+rVV10": 4.62, "r²SCAN": 4.6, "PBEsol": 5.05, "LDA": 4.96, "HSE06": 4.5}, "optical_permittivity_11": {"r²SCAN+rVV10": 4.38, "r²SCAN": 4.37, "PBEsol": 4.76, "LDA": 4.67, "HSE06": 4.28}, "e33_C_per_m2": {"r²SCAN+rVV10": 1.62, "r²SCAN": 1.57, "PBEsol": 1.72, "LDA": 1.79, "HSE06": 1.64}, "e31_C_per_m2": {"r²SCAN+rVV10": -0.59, "r²SCAN": -0.57, "PBEsol": -0.63, "LDA": -0.66, "HSE06": -0.59}, "e15_C_per_m2": {"r²SCAN+rVV10": -0.29, "r²SCAN": -0.28, "PBEsol": -0.32, "LDA": -0.34, "HSE06": -0.29}, "d33_pm_per_V": {"r²SCAN+rVV10": 6.2, "r²SCAN": 6.0, "PBEsol": 7.4, "LDA": 7.5, "HSE06": 6.4}, "d31_pm_per_V": {"r²SCAN+rVV10": -2.4, "r²SCAN": -2.3, "PBEsol": -2.9, "LDA": -3.0, "HSE06": -2.5}, "d15_pm_per_V": {"r²SCAN+rVV10": -2.5, "r²SCAN": -2.3, "PBEsol": -3.0, "LDA": -3.0, "HSE06": -2.5}, "d33f_pm_per_V": {"r²SCAN+rVV10": 4.67, "r²SCAN": 4.51, "PBEsol": 5.39, "LDA": 5.39, "HSE06": 4.74}, "e31f_C_per_m2": {"r²SCAN+rVV10": -1.11, "r²SCAN": -1.06, "PBEsol": -1.23, "LDA": -1.29, "HSE06": -1.13}, "thickness_coupling_kt2_percent": {"r²SCAN+rVV10": 8.0, "r²SCAN": 7.5, "PBEsol": 8.9, "LDA": 9.5, "HSE06": 8.2}, "C33_GPa": {"r²SCAN+rVV10": 348, "r²SCAN": 348, "PBEsol": 319, "LDA": 333, "HSE06": 345}, "C11_GPa": {"r²SCAN+rVV10": 388, "r²SCAN": 387, "PBEsol": 359, "LDA": 376, "HSE06": 387}, "C12_GPa": {"r²SCAN+rVV10": 139, "r²SCAN": 137, "PBEsol": 135, "LDA": 143, "HSE06": 140}, "C13_GPa": {"r²SCAN+rVV10": 111, "r²SCAN": 109, "PBEsol": 110, "LDA": 117, "HSE06": 113}, "C44_GPa": {"r²SCAN+rVV10": 117, "r²SCAN": 118, "PBEsol": 106, "LDA": 111, "HSE06": 118}, "sound_speed_along_c_km_per_s": {"r²SCAN+rVV10": 10.72, "r²SCAN": 10.71, "PBEsol": 10.35, "LDA": 10.48, "HSE06": 10.68}, "gap_eV": {"r²SCAN+rVV10": 2.63, "r²SCAN": 2.62, "PBEsol": 2.29, "LDA": 2.29, "HSE06": 3.79}, "lattice_constants_A": {"r²SCAN+rVV10": [3.117, 4.971], "r²SCAN": [3.121, 4.978], "PBEsol": [3.126, 4.978], "LDA": [3.102, 4.937], "HSE06": [3.118, 4.966]}, "what_explains_them_in_r²SCAN+rVV10": {"c_over_a": 1.595, "mean_u": 0.3829, "least_and_most_buckling_of_a_column_A": [0.51, 0.61], "volume_per_cation_site_A3": 20.91, "density_g_per_cm3": 3.29, "by_element": {"Al": {"coordination": 4.0, "bond_A": 1.889, "bader_charge_e": 2.5, "born_charge_11_33_e": [2.56, 2.72], "shift_against_N_pm_per_MV_per_cm": 0.22, "shift_against_N_pm_per_percent_of_strain": 0.96}, "Ti": {"coordination": 4.0, "bond_A": 1.918, "bader_charge_e": 2.05, "born_charge_11_33_e": [3.25, 3.67], "shift_against_N_pm_per_MV_per_cm": 0.27, "shift_against_N_pm_per_percent_of_strain": 1.84}, "Li": {"coordination": 4.0, "bond_A": 2.027, "bader_charge_e": 0.87, "born_charge_11_33_e": [0.9, 0.98], "shift_against_N_pm_per_MV_per_cm": 0.21, "shift_against_N_pm_per_percent_of_strain": 0.65}, "N": {"coordination": 4.0, "bond_A": 1.892, "bader_charge_e": -2.45, "born_charge_11_33_e": [-2.55, -2.72]}}, "effective_polar_frequency_11_33_per_cm": [665, 600], "ions'_part_of_the_permittivity_33": {"linear": 5.28, "between fields of ±1 MV/cm": 5.28}, "with_the_ions_clamped": {"e33_C_per_m2": -0.46, "C33_GPa": 456}, "ions'_part_of_e33_C_per_m2": {"linear": 2.09, "between strains of ±0.5%": 2.09}}}}, "changes": {"from": "AlN, stress-free", "the wurtzite phase's static permittivity along c": {"r²SCAN+rVV10": 0.75, "r²SCAN": 0.75, "PBEsol": 0.86, "LDA": 0.85, "HSE06": 0.73, "methods_agree_on_the_sign": "yes"}, "the wurtzite phase's e33, in C/m²": {"r²SCAN+rVV10": 0.11, "r²SCAN": 0.11, "PBEsol": 0.13, "LDA": 0.15, "HSE06": 0.11, "methods_agree_on_the_sign": "yes"}, "the wurtzite phase's d33 with its plane clamped, in pm/V": {"r²SCAN+rVV10": 0.75, "r²SCAN": 0.7, "PBEsol": 0.91, "LDA": 0.96, "HSE06": 0.72, "methods_agree_on_the_sign": "yes"}, "the wurtzite phase's thickness coupling kt², in %": {"r²SCAN+rVV10": 1.2, "r²SCAN": 1.1, "PBEsol": 1.3, "LDA": 1.6, "HSE06": 1.1, "methods_agree_on_the_sign": "yes"}, "the wurtzite phase's C33, in GPa": {"r²SCAN+rVV10": -36, "r²SCAN": -36, "PBEsol": -35, "LDA": -38, "HSE06": -36, "methods_agree_on_the_sign": "yes"}}, "r²SCAN+rVV10_structure_of_the_wurtzite_phase": {"cell_A": [[9.352, 0.0, 0.0], [0.0, 10.798, 0.0], [0.0, 0.0, 9.941]], "fractional_positions": {"Al": "0.9989 0.9998 0.0017; 0.1656 0.2503 0.0012; 0.0004 0.1666 0.2504; 0.1657 0.4180 0.2497; 0.9967 0.0006 0.5005; 0.1636 0.2529 0.5011; 0.9998 0.1664 0.7512; 0.1635 0.4171 0.7516; 0.9994 0.5009 0.0013; 0.1660 0.7485 0.0023; 0.9961 0.6677 0.2489; 0.1646 0.9141 0.2455; 0.9985 0.5007 0.4989; 0.1651 0.7459 0.4998; 0.9992 0.6670 0.7508; 0.1635 0.9149 0.7523; 0.3338 0.9987 0.0028; 0.5007 0.2484 0.0026; 0.3319 0.1681 0.2469; 0.5025 0.4181 0.2492; 0.5030 0.2509 0.4971; 0.3307 0.1664 0.7529; 0.3311 0.5018 0.0022; 0.5012 0.7491 0.0042; 0.3362 0.6684 0.2487; 0.5017 0.9134 0.2453; 0.3323 0.5013 0.4958; 0.5029 0.7455 0.4989; 0.3324 0.6704 0.7516; 0.5024 0.9154 0.7520; 0.6675 0.9995 0.0012; 0.8339 0.2509 0.0020; 0.6676 0.1667 0.2492; 0.8313 0.4172 0.2486; 0.6703 0.0001 0.5000; 0.8337 0.2506 0.4995; 0.6700 0.1642 0.7519; 0.8365 0.4156 0.7514; 0.6700 0.5028 0.0051; 0.8330 0.7500 0.0042; 0.8336 0.9138 0.2486; 0.6688 0.5030 0.4935; 0.8315 0.7490 0.4981; 0.6682 0.6701 0.7469; 0.8343 0.9161 0.7510", "Ti": "0.3331 0.9992 0.4952; 0.5003 0.4170 0.7463", "Li": "0.6672 0.6671 0.2498", "N": "0.0011 0.0019 0.1922; 0.1662 0.2511 0.1919; 0.0008 0.1667 0.4424; 0.1661 0.4172 0.4415; 0.0008 0.0007 0.6912; 0.1670 0.2505 0.6919; 0.0002 0.1668 0.9414; 0.1667 0.4165 0.9414; 0.0000 0.4993 0.1915; 0.1664 0.7480 0.1924; 0.9997 0.6659 0.4416; 0.1633 0.9146 0.4403; 0.0000 0.5000 0.6905; 0.1660 0.7506 0.6907; 0.0006 0.6660 0.9401; 0.1669 0.9165 0.9426; 0.3319 0.0016 0.1953; 0.4985 0.2487 0.1926; 0.3326 0.1704 0.4412; 0.4995 0.4165 0.4443; 0.3325 0.9997 0.6903; 0.4999 0.2453 0.6903; 0.3331 0.1661 0.9424; 0.4988 0.4162 0.9389; 0.3332 0.4992 0.1921; 0.4892 0.7553 0.1877; 0.3327 0.6670 0.4417; 0.5026 0.9160 0.4411; 0.3297 0.5023 0.6897; 0.4978 0.7514 0.6919; 0.3326 0.6661 0.9404; 0.5000 0.9181 0.9410; 0.6668 0.0010 0.1917; 0.8352 0.2481 0.1922; 0.6670 0.1665 0.4414; 0.8340 0.4154 0.4414; 0.6671 0.9996 0.6908; 0.8336 0.2494 0.6911; 0.6668 0.1673 0.9418; 0.8345 0.4164 0.9403; 0.6664 0.4875 0.1880; 0.8440 0.7559 0.1877; 0.6674 0.6667 0.4565; 0.8339 0.9174 0.4414; 0.6697 0.4991 0.6912; 0.8361 0.7518 0.6916; 0.6668 0.6668 0.9382; 0.8333 0.9181 0.9403"}}, "run_times": ["one phase's search with PET-MAD, and its r²SCAN+rVV10 relaxations in our DFT code, 2 runs (96 atoms): 167 to 181 s each on 8 vCPUs (Intel Xeon).", "r²SCAN+rVV10 relaxations and responses to fields and strains, for 1 phase, in our DFT code (96 atoms): 806 s on 16 vCPUs (Intel Xeon).", "the phases relaxed again in r²SCAN, in our DFT code, with steps from PET-MAD (96 atoms): 101 s on 8 vCPUs (Intel Xeon).", "r²SCAN relaxations and responses to fields and strains, for 1 phase, in our DFT code (96 atoms): 863 s on 16 vCPUs (Intel Xeon).", "the phases relaxed again in PBEsol, in our DFT code, with steps from PET-MAD (96 atoms): 24 s on 8 vCPUs (AMD EPYC).", "PBEsol relaxations and responses to fields and strains, for 1 phase, in our DFT code (96 atoms): 455 s on 16 vCPUs (AMD EPYC 9755).", "the phases relaxed again in LDA, in our DFT code, with steps from PET-MAD (96 atoms): 36 s on 8 vCPUs (Intel Xeon).", "LDA relaxations and responses to fields and strains, for 1 phase, in our DFT code (96 atoms): 547 s on 16 vCPUs (Intel Xeon).", "HSE06 relaxations and responses to fields and strains, for 1 phase, in our DFT code (96 atoms): 4,340 s on 16 vCPUs (Intel Xeon)."]}